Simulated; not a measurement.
{"formula": "NbFeRuZn", "space_group": "I-4m2", "property": "relaxed structure and formation energy", "method": {"name": "r²SCAN", "program": "dft", "known_error": "On magnetic metals in our tests, it missed measured formation enthalpies by 0.08 eV per atom and volumes by 2% on average. Its competing phases and elements may have used any of our builds. Put on one zero, their energies agreed within 0.13 meV per atom in nine of ten, but about one magnetic run in fifty ended in another state."}, "notes": ["A learned potential took the relaxation's first steps, and DFT finished it. No distortion of lower symmetry was looked for, except any that an order of spins or orbitals brings, so the crystal may be unstable against one.", "The hull is built from a list of measured and predicted phases of these elements, in the same method. Most of those were relaxed by a learned potential and then loosely by DFT, which in a few left the potential's cell as it was.", "In our tests the cohesive energies of 22 transition metals missed by 0.4 eV per atom on average, and a compound carries its elements' errors in proportion.", "The states at the Fermi level are averaged over about 0.1 eV.", "Our list of phases has no other structure of this formula, so none was compared.", "r²SCAN puts the magnetic metals Cr, Fe and Co too low in energy beside many of their compounds, so one that has been made can seem unstable, most of all where that element is among its competing phases. In our tests, the formation energies of CoSb, Co₂P, Zr₂Co, HfCo₂, FeGe, FeSi and Cr₃Si lay about 0.1 to 0.2 eV per atom above measured ones, but those of Pt's alloys with Cr or Fe (CrPt₃, FePt, FePt₃ and Fe₃Pt) lay about as far below.", "r²SCAN can give a metal moments that are too large, or that the real one lacks, and can choose the wrong order."], "values": {"formation_energy_eV_per_atom": -0.11, "energy_above_hull_meV_per_atom": 122, "cohesive_energy_eV_per_atom": 4.83, "band_gap_eV": 0.0, "states_at_fermi_level_per_eV_per_atom": 0.66, "unenhanced_sommerfeld_coefficient_mJ_per_K2_per_mol_of_atoms": 1.56, "density_g_per_cm3": 9.22, "volume_Å3_per_atom": 14.19, "magnetic_order": "antiferromagnetic", "kind_of_order_is_decided_in_this_method": true, "net_moment_μB_per_formula_unit": 0.0, "dimensions_of_bonding": 3, "is_polar": false, "nearest_neighbours_Å": {"Fe–Zn": 2.64, "Nb–Fe": 2.64, "Nb–Ru": 2.64}, "neighbours": {"Nb": "4 Fe at 2.64 Å, 4 Ru at 2.64 Å and 6 Zn (2 at 2.96 and 4 at 3.10 Å)", "Fe": "4 Nb at 2.64 Å, 4 Zn at 2.64 Å and 6 Ru (2 at 2.96 and 4 at 3.10 Å)", "Ru": "4 Nb at 2.64 Å, 4 Zn at 2.64 Å and 6 Fe (2 at 2.96 and 4 at 3.10 Å)", "Zn": "4 Fe at 2.64 Å, 4 Ru at 2.64 Å and 6 Nb (2 at 2.96 and 4 at 3.10 Å)"}, "lowest_mixture_of_other_formulas": [{"formula": "Nb2Ru3Zn", "space_group": "Cmmm", "share_of_atoms": 0.5, "formation_energy_eV_per_atom": -0.348, "structure_is_from": "Alexandria"}, {"formula": "NbZn2", "space_group": "P6_3/mmc", "share_of_atoms": 0.25, "formation_energy_eV_per_atom": -0.232, "structure_is_from": "the Materials Project"}, {"formula": "Fe", "share_of_atoms": 0.25}], "energy_above_that_mixture_meV_per_atom": 122}, "structure": {"cell": {"a": 4.382, "c": 5.911}, "sites": [["Nb", "2a", 0, 0, 0], ["Fe", "2c", 0, 0.5, 0.25], ["Ru", "2d", 0, 0.5, 0.75], ["Zn", "2b", 0, 0, 0.5]], "relaxed_in": "r²SCAN", "before_relaxation": {"source": "a calculated one from the Open Quantum Materials Database", "space_group": "F-43m", "cell": {"a": 6.076}, "sites": [["Nb", "4a", 0, 0, 0], ["Fe", "4c", 0.25, 0.25, 0.25], ["Ru", "4d", 0.75, 0.75, 0.75], ["Zn", "4b", 0.5, 0.5, 0.5]]}}, "notes_on_the_results": {"notes": ["The crystal's relaxation began in space group F-43m with 4 atoms in the primitive cell, and didn't keep that symmetry.", "The formation energy is relative to bcc Nb, ferromagnetic bcc Fe, hcp Ru and hcp Zn."]}, "run_times": {"relaxation_and_ground_state": ["The learned potential PET-OMat, first guess at the structure, which DFT may not use (4 atoms): 14 s on 4 vCPUs (AMD EPYC).", "r²SCAN single point, 7 runs (spin-polarised): from 5 s (4 atoms, 6×6×6 k-mesh) to 22 s (8 atoms, 512 k-points, light settings) on 4 vCPUs, summing to 89 s.", "r²SCAN relaxation, 3 runs (4 atoms, 9×9×9 k-mesh, spin-polarised): from 9 s (4 steps) to 16 s (7 steps) on 4 vCPUs, summing to 40 s.", "r²SCAN relaxation, 5 runs (spin-polarised): from 10 s (4 atoms, 16×16×16 k-mesh, 5 steps) to 31 s (16 atoms, 200 k-points, 6 steps) on 16 vCPUs (AMD EPYC), summing to 86 s.", "r²SCAN single point, 8 runs: from 4 s (4 atoms, 9×9×9 k-mesh, light settings) to 42 s (8 atoms, 768 k-points, spin-polarised) on 4 vCPUs, summing to 2.0 min.", "r²SCAN single point (16 atoms, 256 k-points, spin-polarised, light settings): 12 s on 16 vCPUs (AMD EPYC).", "r²SCAN single point with band energies (8 atoms, 768 k-points, bands at 193 k-points, spin-polarised): 18 s on 16 vCPUs (AMD EPYC).", "Together these used 49 vCPU-minutes."]}}